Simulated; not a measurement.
{"formula": "BaSrIn", "space_group": "I4mm", "property": "magnetic ground state among collinear orders", "method": {"name": "r²SCAN", "program": "dft", "known_error": "On metals with no moment on V to Ni or in an f shell in our tests, it told rightly whether a magnet has a net moment or is an antiferromagnet in 4 of 7, gave moments to 7 of 18 that have no magnetic order, and made weak magnets' moments several times too large. Its competing phases and elements may have used any of our builds. Put on one zero, their energies agreed within 0.13 meV per atom in nine of ten, but about one magnetic run in fifty ended in another state."}, "notes": ["The moments are spins alone, and a site's is that within a sphere whose radius is about 0.4 of its atom's shortest bond.", "The polarisation is averaged over about 0.1 eV."], "caution": "Some of these results are doubtful; see the notes after them.", "structure": {"cell": {"a": 4.205, "c": 15.08}, "sites": [["Ba", "2a", 0, 0, 0], ["Sr", "2a", 0, 0, 0.2612], ["In", "2a", 0, 0, 0.6423]], "relaxed_in": "r²SCAN", "starting_structure": "a calculated one from the Alexandria database"}, "values": {"magnetic_order": "ferromagnetic", "kind_of_order_is_decided_in_this_method": false, "net_moment_μB_per_formula_unit": 0.4, "magnetisation_T": 0.035, "site_moments_μB": {"Ba": 0.06, "Sr": 0.03, "In": -0.04}, "spin_polarisation_at_fermi_level_percent": 32, "list_of_orders": [{"order": "parallel spins", "energy_meV_per_magnetic_atom": 0}, {"order": "no moments", "energy_meV_per_magnetic_atom": 4.7}]}, "ground_state": {"method": "r²SCAN", "program": "dft", "energy_above_hull_meV_per_atom": 37}, "notes_on_the_results": {"notes": ["By their coarse meshes of k-points, the list's energies can be several meV off.", "Another structure of this formula, one from Alexandria in space group Pnma, lies 15 meV per atom below the crystal.", "The magnetic order is undecided, since no order with opposed spins was tried. The values are for parallel spins. DFT often gives a metal weak moments that the real one lacks, so this one's may not be real.", "This is the lowest state found from two collinear starts. The list's distances and energies, per Ba or Sr or In atom, are from rougher runs with fewer k-points, on the structure relaxed from parallel spins. With the two compared states relaxed and with the full k-points, the best other state lies 4.4 meV per Ba or Sr or In atom higher."]}}